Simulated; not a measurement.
{"formula": "Na2Zn2O3", "space_group": "P2_1/c", "property": "effective masses", "method": {"name": "r²SCAN without spin–orbit coupling or phonons, as the bare bands' conductivity masses, averaged over each edge's carriers at 300 K", "program": "The DFT code and BoltzTraP2 26.3.1"}, "notes": ["A carrier's mass is the harmonic mean over directions.", "The distance to the next band is the least at one k-point, among the states within 0.1 eV of the edge.", "The remaining notes are on the crystal's structure and ground state.", "A real form can lie above another if it is made at high pressure or temperature. DFT can also misrank two forms, as r²SCAN puts rutile above anatase, and hcp Co above bcc.", "The gap of an oxide of Zn, Cd, In or tetravalent Sn in r²SCAN is often half the real one."], "caution": "Some of these results are doubtful; see the notes after them.", "values": {"electron_mass_mₑ": 0.29, "electron_masses_by_direction_mₑ": {"along b": 0.27, "along [10−1]": 0.29, "at 2° from [101]": 0.31}, "electron_density_of_states_mass_mₑ": 0.28, "effective_density_of_conduction_states_at_300_K_per_cm3": 3.7e+18, "conduction_bottom_at": "Γ", "distance_to_the_next_conduction_band_eV": 4.25, "hole_mass_mₑ": 1.2, "hole_masses_by_direction_mₑ": {"along b": 0.65, "at 4° from the normal to the bc plane": 1.5, "at 4° from c": 2.7}, "hole_density_of_states_mass_mₑ": 1.3, "effective_density_of_valence_states_at_300_K_per_cm3": 3.5e+19, "valence_top_at": "Γ", "distance_to_the_next_valence_band_eV": 0.09}, "structure": {"cell": {"a": 5.782, "b": 5.88, "c": 5.925, "beta": 118.13}, "sites": [["Na", "4e", 0.1383, 0.1565, 0.4037], ["Zn", "4e", 0.3406, 0.6233, 0.5786], ["O", "2a", 0, 0, 0], ["O", "4e", 0.3586, 0.5886, 0.2453]], "relaxed_in": "r²SCAN", "starting_structure": "a calculated one from the Materials Project"}, "ground_state": {"method": "r²SCAN", "program": "dft", "energy_above_hull_meV_per_atom": 6, "magnetic_order": "none"}, "notes_on_the_results": {"notes": ["The gap of these bands, 1.57 eV, is well under HSE06's with spin–orbit coupling, 2.72, so a light band's mass is probably too light.", "The remaining notes are on the crystal's structure and ground state.", "The crystal lies 6 meV per atom above another structure of this formula, one from the Materials Project in space group P4_32_12."], "on_the_method": {"known_error": "These bands' gap is far from HSE06's, which our tests don't cover, and a light band's mass can then be off by a factor of two or more."}}, "run_times": {"this_property": ["r²SCAN single point with band energies, 5 runs (14 atoms, 60 k-points): from 4 s (bands at 92 k-points) to 16 s (bands at 320 k-points) on 16 vCPUs (AMD EPYC), summing to 52 s.", "BoltzTraP2, band interpolation and Boltzmann transport (14 atoms, 4 bands, 529 irreducible k-points): 7 s on 4 vCPUs (AMD EPYC).", "Together these used 14 vCPU-minutes."]}}